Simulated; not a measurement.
{"formula": "SiS2", "space_group": "P2_1/c", "property": "spin–orbit splittings at the band edges", "method": {"name": "r²SCAN with spin–orbit coupling", "program": "dft", "known_error": "In our tests on 11 semiconductors with no atom heavier than tellurium, r²SCAN's split-off energies were typically 5% under the measured ones (in Carrier and Wei, arXiv:cond-mat/0403409), while its gaps are usually too narrow, and its spin splittings have had only one test against measurement (Sakano et al., arXiv:1205.3005)."}, "notes": ["The bands, and so the gap, were made self-consistent with spin–orbit coupling, with no atom moved.", "The crystal has an inversion, which with time reversal keeps every level twofold, so no band's spins are split.", "Coordinates of k are in the reciprocal axes of the conventional cell.", "The remaining notes are on the crystal's structure and ground state.", "The gap in r²SCAN is typically 20 to 30% too narrow, by our tests."], "caution": "The crystal's structure or ground state is in some doubt; see the notes after the results.", "values": {"r²SCAN_gap_without_the_coupling_eV": 3.18, "r²SCAN_gap_with_the_coupling_eV": 3.18, "valence_top_at": "near k = (0.5, 0.25, 0)", "conduction_bottom_at": "near k = (0.02, 0, −0.34)", "valence_spin_splitting_meV": 0, "valence_spin_splitting_coefficient_α_eV_Å": 0, "conduction_spin_splitting_meV": 0, "conduction_spin_splitting_coefficient_α_eV_Å": 0}, "structure": {"cell": {"a": 7.39, "b": 7.52, "c": 15.081, "beta": 101.89}, "sites": [["Si", "4e", 0.0591, 0.1406, 0.3365], ["Si", "4e", 0.1966, 0.1294, 0.6645], ["Si", "4e", 0.3653, 0.1295, 0.0009], ["S", "4e", 0.0863, 0.611, 0.9036], ["S", "4e", 0.0894, 0.1276, 0.921], ["S", "4e", 0.2242, 0.6228, 0.2308], ["S", "4e", 0.2554, 0.1409, 0.2495], ["S", "4e", 0.4054, 0.1372, 0.5843], ["S", "4e", 0.4143, 0.6184, 0.5713]], "relaxed_in": "r²SCAN", "starting_structure": "a calculated one from the Materials Project"}, "ground_state": {"method": "r²SCAN", "program": "dft", "energy_above_hull_meV_per_atom": 18, "magnetic_order": "none"}, "notes_on_the_results": {"notes": ["Without the coupling, neither edge is a threefold level that lies clear of the other bands, so no split-off energy is given.", "The remaining notes are on the crystal's structure and ground state.", "The crystal lies 18 meV per atom above another structure of this formula, one built by analogy with a form of GeS₂, in space group P2_1/c too, whose strongest bonds, judged by their lengths, form layers."]}, "run_times": {"this_property": ["r²SCAN+SOC single point with band energies (36 atoms, 12 k-points, with a search for the band edges over many further k-points): 92 s on 16 vCPUs (AMD EPYC)."]}}